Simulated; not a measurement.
{"formula": "BaSb2Xe5F22", "space_group": "Fmmm", "property": "surface energy and band edges", "of": {"face": "(0 0 1)", "terminations": ["BaXe3F6, with 2 F at 1.66 Å beneath it as cut", "2 F, with 6 F at 0.68 Å beneath it as cut"]}, "method": {"name": "r²SCAN on a slab", "program": "dft"}, "notes": ["The cut breaks 4.7 Ba–F (2.78 to 2.97 Å) bonds per nm², for the two new faces together.", "The slab's two sides differ, so its energy and stress are their means, and any pair of numbers is in the order of the terminations.", "The slab is bare and stoichiometric. A learned potential (PET-OMat) chose its cut.", "The values leave out spin–orbit coupling.", "The remaining notes are on the crystal's structure and ground state.", "The gap of a halide in r²SCAN is typically 25 to 35% too narrow, by our tests."], "caution": "Some of these results are doubtful; see the notes after them.", "structure": {"cell": {"a": 12.271, "b": 13.779, "c": 13.706}, "sites": [["Ba", "4a", 0, 0, 0], ["Sb", "8d", 0.25, 0, 0.25], ["Xe", "4b", 0, 0, 0.5], ["Xe", "8c", 0, 0.25, 0.25], ["Xe", "8e", 0.25, 0.25, 0], ["F", "8h", 0, 0.3544, 0], ["F", "16m", 0, 0.1787, 0.1215], ["F", "16n", 0.1227, 0, 0.1704], ["F", "16o", 0.1838, 0.1162, 0], ["F", "32p", 0.1857, 0.0971, 0.3284]], "relaxed_in": "r²SCAN", "starting_structure": "a measured one from the Crystallography Open Database", "slab": {"atoms": 90, "thickness_A": 20.6, "surface_cell": {"a": 9.23, "b": 9.23, "gamma": 96.6}}}, "values": {"mean_surface_energy_J_per_m2": null, "ionisation_energy_eV": null, "electron_affinity_eV": null}, "ground_state": {"method": "r²SCAN", "program": "dft", "energy_above_hull_meV_per_atom": 0, "magnetic_order": "none"}, "notes_on_the_results": {"notes": ["As cut, the slab has an electric field inside, from a polar cut or from charge that passes between its sides, and it wasn't relaxed. Another termination of this face needn't have one. Such a field tilts a slab's levels, and makes its energy depend on its thickness. So its figures are unreliable, and none is given as a value."], "on_the_method": {"known_error": "None applies, since it gives no value."}}, "run_times": {"this_property": ["The learned potential PET-OMat, first guess at the structure, which DFT may not use (30 atoms): 12 s on 4 vCPUs (AMD EPYC).", "The learned potential PET-OMat, screening and relaxations of candidate slabs, 5 runs (at most 128 atoms): from 5.2 min (1 face) to 21 min (13 faces) on 16 vCPUs, summing to 49 min.", "r²SCAN single point, 19 runs: from 10 s (60 atoms, 4 k-points, cell with vacuum) to 22 min (150 atoms, 24 k-points, cell with vacuum) on 16 vCPUs, summing to 53 min.", "r²SCAN single point, 4 runs (30 atoms, 36 k-points): 45 to 62 s each on 4 vCPUs (Intel Xeon), summing to 3.4 min.", "r²SCAN relaxation in a fixed cell, 2 runs (4 k-points, cell with vacuum): 33 s (60 atoms, 7 steps) and 35 s (90 atoms, 6 steps) on 16 vCPUs (AMD EPYC).", "r²SCAN single point with band energies (90 atoms, 9 k-points, bands at 10 k-points, cell with vacuum): 91 s on 16 vCPUs (Intel Xeon).", "r²SCAN single point with band energies, 2 runs (30 atoms, bands at 1 k-point): 19 s (2×2×2 k-mesh) and 28 s (16 k-points) on 4 vCPUs (Intel Xeon).", "HSE06 single point with band energies (30 atoms, 2×2×2 k-mesh, bands at 2 k-points): 28 s on 16 vCPUs (AMD EPYC).", "HSE06 single point (60 atoms, 4 k-points, cell with vacuum): 45 s on 16 vCPUs (AMD EPYC).", "Together these used 29 vCPU-hours.", "These runs were for 6 cuts of its faces together."]}}